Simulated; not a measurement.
{"formula": "CmWN3", "space_group": "Ama2", "property": "relaxed structure and formation energy", "method": {"name": "r²SCAN", "program": "dft", "known_error": "On compounds of Pa to Cm in our tests, with or without rVV10, it missed over 50 measured formation enthalpies by 0.07 to 0.08 eV per atom and 147 volumes by 2.2% on average."}, "notes": ["DFT took every step of the relaxation. No distortion of lower symmetry was looked for, except any that an order of spins or orbitals brings, so the crystal may be unstable against one.", "The values with spin–orbit coupling rest on a further run, with no atom moved and the spins started along c. All the others leave it out. With Pa to Cm we haven't tested the coupling's effect on the formation energy against measurement, and it can differ much between functionals and between programs.", "The hull is built from a list of measured and predicted phases of these elements, in the same method. Most of those were relaxed by a learned potential and then loosely by DFT, which in a few left the potential's cell as it was.", "In our tests the cohesive energies of 22 transition metals missed by 0.4 eV per atom on average, and a compound carries its elements' errors in proportion.", "In our tests the cohesive energies of Th to Cm missed by up to 1 eV per atom.", "The density takes Cm's mass number as 247.", "A label such as N1 counts that element's sites, in the structure's order.", "Nearly all the compounds of Cm from which the hull is built are copies of like elements' compounds, so a missing competing phase is likelier than usual.", "Curium has no stable isotope, so this crystal is radioactive.", "Its gap is called direct or indirect in the zone of the magnetic cell, which is twice as large as the crystal's primitive cell and folds its bands.", "The gap in r²SCAN is typically 20 to 30% too narrow, by our tests.", "With spin–orbit coupling a gap in r²SCAN is usually too narrow, so it needn't be nearer the real one than the gap without.", "r²SCAN can choose the wrong magnetic order, or give one to a crystal that really has none."], "structure": {"cell": {"a": 3.812, "b": 14.601, "c": 5.585}, "sites": [["Cm", "4b", 0.25, 0.1717, 0], ["W", "4b", 0.25, 0.4128, 0.0426], ["N", "4b", 0.25, 0.0548, 0.6197], ["N", "4b", 0.25, 0.3068, 0.2268], ["N", "4b", 0.25, 0.3786, 0.7332]], "relaxed_in": "r²SCAN", "before_relaxation": {"source": "a guess, made by putting other elements into another crystal's structure, with its cell estimated from like compounds, by learned potentials and a fit to DFT's volumes", "space_group": "Ama2", "cell": {"a": 3.923, "b": 14.633, "c": 5.579}, "sites": [["Cm", "4b", 0.25, 0.1717, 0], ["W", "4b", 0.25, 0.4139, 0.0532], ["N", "4b", 0.25, 0.0578, 0.6443], ["N", "4b", 0.25, 0.3049, 0.2461], ["N", "4b", 0.25, 0.371, 0.7397]]}}, "values": {"formation_energy_eV_per_atom": -1.076, "energy_above_hull_meV_per_atom": 19, "cohesive_energy_eV_per_atom": 6.3, "band_gap_eV": 1.53, "gap_is_direct": false, "least_direct_gap_eV": 1.62, "density_g_per_cm3": 10.11, "volume_Å3_per_atom": 15.54, "magnetic_order": "antiferromagnetic", "kind_of_order_is_decided_in_this_method": true, "net_moment_μB_per_formula_unit": 0.0, "formation_energy_with_spin_orbit_eV_per_atom": -1.055, "band_gap_with_spin_orbit_eV": 1.32, "dimensions_of_bonding": 3, "is_polar": true, "nearest_neighbours_Å": {"W–N": 1.8, "Cm–N": 2.34}, "neighbours": {"Cm": "6 N at 2.34 to 2.72 Å", "W": "5 N at 1.80 to 2.12 Å and 2 W at 3.18 Å [distorted WN₅ square pyramid]", "N1": "3 W (2 at 2.01 and 1 at 2.12 Å) and 1 Cm at 2.72 Å", "N2": "1 W at 1.86 Å and 3 Cm (1 at 2.34 and 2 at 2.46 Å)", "N3": "1 W at 1.80 Å and 2 Cm at 2.42 Å"}, "shortest_distances_of_other_pairs_Å": {"Cm–W": 3.42, "Cm–Cm": 3.81}, "lowest_mixture_of_other_formulas": [{"formula": "Cm2WN4", "space_group": "Fddd", "share_of_atoms": 0.7, "formation_energy_eV_per_atom": -1.289, "structure_is_by_analogy": true}, {"formula": "W2N3", "space_group": "Cm", "share_of_atoms": 0.25, "formation_energy_eV_per_atom": -0.562, "structure_is_from": "the Materials Project"}, {"formula": "N2", "space_group": "Pa-3", "share_of_atoms": 0.05, "formation_energy_eV_per_atom": -0.016, "structure_is_from": "the Materials Project"}], "energy_above_that_mixture_meV_per_atom": -33}, "notes_on_the_results": {"notes": ["Through its 6 N, Cm shares edges with 2 Cm and 2 W, and corners with 4 Cm (Cm–N–Cm 116°) and 4 W. Through its 5 N, W shares edges with 2 Cm and 2 W, and corners with 4 Cm and 2 W (W–N–W 143°).", "The formation energy is relative to antiferromagnetic distorted double hcp Cm, bcc W and N₂ molecules.", "The crystal lies 19 meV per atom above another structure of this formula, one built by analogy with a form of YWN₃, in space group C2/c. That structure has a formation energy of −1.094 eV per atom and 15.6 Å³ per atom, and is listed with 20 atoms in its primitive cell. On its own mesh of k-points, that structure's gap is 2.0 eV in r²SCAN (a full calculation may find another magnetic order, and a gap that differs by about 1 eV).", "The relaxed crystal is itself among the listed phases, one built by analogy with a form of PuWN₃."]}, "run_times": {"relaxation_and_ground_state": ["r²SCAN single point, 11 runs (spin-polarised): from 32 s (10 atoms, 60 k-points, light settings) to 2.4 min (20 atoms, 40 k-points, light settings) on 4 vCPUs (Intel Xeon), summing to 12 min.", "r²SCAN single point, 2 runs (20 atoms, spin-polarised): 21 s (30 k-points, light settings) and 31 s (120 k-points) on 16 vCPUs (Intel Xeon).", "r²SCAN relaxation (10 atoms, 120 k-points, spin-polarised, 9 steps): 1.9 min on 16 vCPUs (Intel Xeon).", "r²SCAN single point with band energies, 3 runs (20 atoms, spin-polarised): from 22 s (24 k-points, bands at 12 k-points) to 1.7 min (120 k-points, bands at 66 k-points) on 16 vCPUs (Intel Xeon), summing to 3.1 min.", "r²SCAN+SOC single point with band energies, 2 runs (20 atoms, 24 k-points): 4.7 min (bands at 12 k-points) and 21 min (with a search for the band edges over many further k-points) on 16 vCPUs (Intel Xeon).", "Together these used 9.1 vCPU-hours."]}}